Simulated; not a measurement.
{"formula": "Zn4Se3S", "space_group": "R3m", "property": "point defect", "of": {"defect": "Zn vacancy", "site": ["Zn", "3a", 0, 0, 0.2482]}, "method": {"name": "r²SCAN supercell at one k-point, searched from several starting structures in PBEsol, corrected for its size, and set against HSE06's band edges", "program": "VASP 6.6.1, with our DFT code for the band edges and the permittivity, and pydefect 0.10.1 for the correction", "known_error": "This sort of defect wasn't checked systematically, but donors' levels deeper than 0.1 eV were 0.4 eV from measured ones on average, and anion vacancies' 0.6 eV, and localised holes were up to 0.8 eV too deep; formation energies were 0.5 eV off for Schottky and Frenkel pairs, nearly all in halides, and a like calculation of neutral oxygen vacancies was 0.8 eV off."}, "notes": ["At a charge of 0 or above, the vacancy's holes can bond the anions around it in many ways. So further starting structures brought those anions together, or moved one towards the empty site. The most promising new structures, if any, were also relaxed in r²SCAN, and count where it finds them clearly lower. A still lower one isn't ruled out.", "The remaining notes are on the crystal's structure and ground state.", "The gap in r²SCAN is typically 20 to 30% too narrow, by our tests."], "caution": "Some of these results are doubtful; see the notes after them.", "values": {"host_band_gap_eV": 2.47, "stable_charges": null, "transition_levels": [{"charges": "0/-1", "above_valence_band_eV": null, "below_conduction_band_eV": null}, {"charges": "-1/-2", "above_valence_band_eV": 1.13, "below_conduction_band_eV": 1.34, "kind": "hole localised at the defect"}], "formation_energy_with_fermi_level_at_valence_band_top_eV": {"+2": 1.91, "0": null, "-1": 2.3, "-2": 3.43}, "formation_energy_with_fermi_level_in_mid_gap_eV": 0.96, "growth_for_these_energies": {"favours_the_defect": "most", "chemical_potentials_from_elements_at_0_K_eV": {"Zn": -1.7}, "in_equilibrium_with": ["the phases into which the crystal would decompose, in its place", "elemental Se", "solid ZnSe from the Materials Project"]}, "opposite_growth": {"chemical_potentials_from_elements_at_0_K_eV": {"Zn": 0.0}, "in_equilibrium_with": ["the phases into which the crystal would decompose, in its place", "elemental Zn"], "adds_to_formation_energy_eV": 1.7}, "unpaired_electrons": {"-1": 1, "-2": 0}}, "structure": {"cell": {"a": 3.957, "c": 38.791}, "sites": [["Zn", "3a", 0, 0, 0], ["Zn", "3a", 0, 0, 0.2482], ["Zn", "3a", 0, 0, 0.4966], ["Zn", "3a", 0, 0, 0.7448], ["Se", "3a", 0, 0, 0.3114], ["Se", "3a", 0, 0, 0.5598], ["Se", "3a", 0, 0, 0.8081], ["S", "3a", 0, 0, 0.0602]], "relaxed_in": "r²SCAN", "starting_structure": "a calculated one from the Alexandria database"}, "ground_state": {"method": "r²SCAN", "program": "our DFT code", "energy_above_hull_meV_per_atom": 9, "magnetic_order": "none"}, "notes_on_the_results": {"notes": ["Charges from +4 to −2 were calculated, in a supercell of 56 atoms whose images lie 10.5 Å apart. There, at one mean-value k-point, away from Γ, VASP relaxed 35 defect structures with PBEsol, and then, with r²SCAN, the best at each charge that the defect held. A relaxation stops, often at its first step in the second functional, once it is predicted to gain under 4 meV more in the first or 8 meV in the second, and that gain is counted. One that runs out of steps may have up to 50 meV left. The size correction (after Kumagai and Oba) uses a static permittivity of 9.2 to 9.3 by axis. Of three sites it is on the one that is lowest at a charge of −2, by 0.02 and 0.11 eV in PBEsol. Its other charges were started only there, and on another site its levels may differ. Of the four sites that Zn has, only three were calculated.", "Aligned by the mean electrostatic potential, HSE06's valence-band top lies 0.35 eV below r²SCAN's, and its conduction-band bottom 0.22 eV above r²SCAN's, whose gap is 1.91 eV with the supercell's settings. Unless it is said below, a deep level stays put while those edges move, so its depth changes by that edge's shift.", "The level (0/−1) isn't given: a further hole may well be held like the one before it, but this method can't show how deeply. At the level (−1/−2) the hole is localised on a single Se (one with 3 Zn neighbours). Its energy is taken from the orbital that it empties, in the distorted cell with that orbital filled, since r²SCAN would spread it out, and moves with the valence-band top from r²SCAN to HSE06. In our tests holes that spread this far over their neighbours came out 0.2 to 0.3 eV too deep in a cell of the usual size.", "At a charge of −2, its 4 nearest Se (at first 2.44 Å away) move about 0.15 Å inwards. At a charge of +2, one Se atom nearby moves 3.0 Å, into the empty site, and then has 3 Se at 2.54 to 2.57 Å. At a charge of −1 the defect has the localised hole. 42% of its orbital is on one Se, with 25% in all on three more Se nearby. The first Se's 3 bonds to Zn, of 2.38 Å, lengthen by 0.06 Å. The Se moves 0.19 Å relative to those neighbours.", "At a charge of 0 it or the atoms near it can rearrange, but the best such structure that was found misses being stable by 0.20 eV where it comes nearest: its 4 nearest Se (at first 2.44 Å away) move by 0.1 to 0.5 Å inwards, and two Se have formed a bond of 2.44 Å.", "These energies put the crystal 9 meV per atom above its competing phases of other formulas, which is within the functional's error, so it is taken as level with them, which narrows the chemical potentials' range or fixes them.", "The following capture's numbers are only for information, and aren't settled, since the carrier is loosely trapped, and in GaN such a one's emission came out 0.8 eV too low. At a charge of −1 the defect can capture an electron from the conduction-band bottom, which frees 1.34 eV. The atoms then move, by 3.0 amu^½ Å in mass-weighted distance, and give 0.30 eV to phonons, so the emission peaks at 1.04 eV. Of that relaxation, 0.11 eV is the correction for the cell's size, mostly for the ions' polarisation beyond it. The motion and its forces are only those within the cell. By the forces that set off that motion, the phonons' mean energy is 20 meV, and so the Huang–Rhys factor is 15. That makes the band 0.19 eV wide at half its height in the cold, and 0.30 eV at 300 K. The two states' parabolas cross 0.88 eV up, which is the classical barrier to capture without light. Any error in HSE06's gap passes into these energies.", "These further numbers aren't settled. By r²SCAN's own states, at +4, +3, +2, +1, 0, −1 and −2, without the trapped one, (+2/0) lies 0.23 eV above the valence-band top, and (0/−1) lies 0.41 eV above the valence-band top. A carrier in a wide orbital is counted from its band edge there, and moves with it from r²SCAN to HSE06. The energy of so spread a hole depends on the cell. At its one k-point, the perfect crystal's highest filled level lies 0.20 eV below the valence-band top.", "Whether a charge more positive than 0 is stable isn't known, since that turns on an energy that this method can't give.", "These numbers aren't settled, and are only for information. The charges that came out stable are +2, −1 and −2. With the Fermi level at the valence-band top, the formation energy came out at 2.71 eV at a charge of +4, 2.05 eV at +3 and 2.19 eV or less at 0. A bound isn't a run's energy, but that of the next charge with a weakly bound carrier added. Counted from the valence-band top, the runs put the level (+2/−1) at 0.13 eV.", "With the Fermi level less than 0.76 eV below the conduction-band bottom its energy is below zero, so it would form until it had pushed the Fermi level back.", "At a charge of +2 it has in effect become Se on Zn's site beside a vacancy of Se. No barrier to that change was calculated, so a plain vacancy may persist, with other levels. Only the nearest neighbours are listed, so longer bonds may be left out. HSE06 often makes so wide a gap too narrow, by a few tenths of an eV or, in the widest, by over 2 eV, so levels may lie further from one edge or both than is given, and one just inside the true gap may be missed. The edges' error also passes into the formation energies of charged states, and of those with a shallow or localised carrier."]}, "run_times": {"this_property": ["Our DFT code, r²SCAN single point (8 atoms, 64 k-points): 6 s on 4 vCPUs (Intel Xeon Platinum 8488C).", "Our DFT code, HSE06 single point (8 atoms, 64 k-points): 29 s on 16 vCPUs (AMD EPYC).", "Our DFT code, r²SCAN single point with band energies (8 atoms, 121 k-points, bands at 4 k-points): 11 s on 4 vCPUs (Intel Xeon Platinum 8488C).", "Our DFT code, r²SCAN DFPT Γ-point phonons, permittivity and Born charges with their ground state (8 atoms, 100 k-points, further k-points of its own for the field's response): 3.2 min on 4 vCPUs (AMD EPYC 7R32).", "pydefect, finite-size charge corrections, 42 runs: 2 to 4 s each on 4 vCPUs (AMD EPYC), summing to 96 s.", "Its runs, timed or not, include those on the perfect crystal, and any on an element, but not those behind its hull of competing phases."]}}